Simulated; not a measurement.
{"film": "amorphous TiO₂", "guest": "Nb", "method": "Plane-wave PAW DFT in our DFT code, at Γ, in fixed periodic cells with one added atom of the guest. Many starts were proposed by a learned potential, and r²SCAN found every structure here, with a cutoff of 330 eV, coarse grids and a held total spin. Energies are single points at those structures, with a free spin and the program's search for lower electronic states, in r²SCAN, r²SCAN+rVV10 and PBEsol at 570 eV, and in HSE06 and DD-PBE0 at 510 eV. (The cutoffs are smooth, and the program's warnings quote their upper ends, 10% higher.) Another method may prefer another site, spin or path than r²SCAN's. DD-PBE0 is PBE0 with 1/ε∞ of exact exchange, here 0.18. A full shell with a wide gap was tested for a magnetic state only in r²SCAN. There is no spin–orbit coupling, and no thermal or zero-point term. A cell's highest filled and lowest empty Kohn–Sham levels are given where they lie at the guest, shifted for its images, which can put them outside the gap.", "cells": "The film is modelled by 6 periodic cells, with no surface, which were chosen from 8 for a low energy and a wide gap. First the learned potential PET-MAD-S 1.6 quenched them from the melt at a median rate of about 50 K/ps, with springs to keep hot anions from pairing. r²SCAN, in an earlier build of our DFT code, then aged each by keeping whichever of over 100 local disturbances lowered it, and r²SCAN+rVV10 relaxed it to zero stress. This record uses 3 of them.", "check_against_measurements": "We found no measured energy of solution or charge level to check these against. Ten ions' bonds in silica, two silicate glasses and As₂Se₃ were a mean of 3.7% from those in X-ray absorption, and mostly too long, which missed our mark of 3%. The measured ions have compensating charges nearby, which these lack, and six are in a glass of another composition.", "known_errors": "Cells scatter by a median 0.14 eV, and in 10 trials another seed's first search moved the stablest energy by a mean of 0.15 eV (each about 6% of a typical one), and at worst by 0.65 eV. In cells four times as large, 9 energies at charge +1 moved by a mean of 0.02 eV (about 1%), 16 at +2 by 0.10 eV (2%), and 10 at higher charges by 0.25 eV (5%), and at worst by 0.53 eV. About a tenth of charged sites have a potential that is centred away from the guest, and can be further off. VASP's r²SCAN, at the same structures, differed from 21 energies of solution by a mean of 0.04 eV (1.5%). A search twice as hard found a site over 0.1 eV lower for 16 of 81 charges, and ended that much higher for 3. Real films have rarer and deeper sites, and other defects, than a few small cells do, and their density may differ.", "film_alone": {"atoms_in_a_cell": {"O": 72, "Ti": 36}, "density_g_per_cm3": 3.83, "r²SCAN_permittivity_at_Γ_as_a_median_of_three_cells": {"static": 33.0, "optical": 5.44}, "gap_at_Γ_eV": {"r²SCAN": 3.01, "r²SCAN+rVV10": 3.01, "PBEsol": 2.63, "HSE06": 4.2, "DD-PBE0": 4.3}}, "definitions": "An energy of solution is that of moving one atom from its own crystal (bcc Nb, relaxed in each semilocal method on a dense mesh), or from the vacuum, to the lowest site found in a cell. Any electrons go to or from the middle of that method's gap. A real contact sets another Fermi level, and each eV higher adds the charge × 1 eV, so a negative energy needn't mean that the metal dissolves. A charge is the whole cell's, and needn't be the guest's oxidation state. Its images are corrected by Kumagai and Oba's scheme. Charges from 0 to +5 were tried. A learned potential relaxed over 100 starts in a cell, in its voids and its bonds, and at each charge r²SCAN relaxed the lowest few and some others. In cell 1 r²SCAN also started from low sites found there for Mo. In cell 2 r²SCAN also started from low sites found there for Mo. In cell 3 r²SCAN also started from low sites found there for Mo. The guest replaces no atom, so a slow reaction with the film could end lower. A charge has values only if r²SCAN leaves no loose electron, hole or spin in the film in at least half of the cells, though the film's own bonds may take up or give a pair of electrons. A level under 0 or over the gap lies in a band. Two of the film's atoms count as bonded up to 0.33 Å over their covalent radii's sum, unless both are Si, Ge, B or P and they share two or more N, O or C neighbours. A bond is listed as broken or made only if their distance also changes by over 0.5 Å, and a metal's contacts with metals, Si or Ge aren't listed.", "stablest_charge_at_mid-gap": {"r²SCAN": "+5", "r²SCAN+rVV10": "+5", "PBEsol": "+5", "HSE06": "+5", "DD-PBE0": "+5"}, "its_mean_energy_of_solution_eV": {"from_its_crystal": {"r²SCAN": -8.0, "r²SCAN+rVV10": -8.13, "PBEsol": -7.31}, "from_the_free_atom": {"r²SCAN": -14.42, "r²SCAN+rVV10": -14.89, "PBEsol": -15.01, "HSE06": -14.69, "DD-PBE0": -14.48}}, "references'_moments_μB": {"the_free_atom": 5.0}, "methods_agree_on": {"the_sign_from_its_crystal": true, "the_sign_from_the_free_atom": true}, "by_charge": {"+5": {"mean_from_its_crystal_eV": {"r²SCAN": -8.0, "r²SCAN+rVV10": -8.13, "PBEsol": -7.31}, "mean_from_the_free_atom_eV": {"r²SCAN": -14.42, "r²SCAN+rVV10": -14.89, "PBEsol": -15.01, "HSE06": -14.69, "DD-PBE0": -14.48}, "r²SCAN_lowest_sites": {"cell 1": {"from_its_crystal_eV": -7.91, "charge_correction_in_that_eV": 0.73, "film's_bonds_changed": {"broken": {"Ti–O": 13}, "made": {"Ti–O": 13}}, "neighbours_Å": "O 1.80, O 1.89, O 1.91, O 1.92, O 2.25", "guest's_Bader_charge_e": 2.84, "cell's_moment_μB": 0, "atoms_within_3.6_Å_of_the_guest_xyz": "O -0.16 -1.76 -0.32; O 0.79 0.47 -1.66; O 1.60 0.59 0.86; O -1.58 1.05 0.30; O -0.38 -0.47 2.16; O 0.30 2.90 -0.16; Ti 1.23 0.36 2.77; O -2.75 -0.45 -1.58; O -1.17 1.96 -2.27; Ti 0.52 2.62 -2.09; Ti -3.18 1.12 -0.66; Ti 2.14 2.62 0.74"}, "cell 2": {"from_its_crystal_eV": -7.83, "charge_correction_in_that_eV": 0.78, "film's_bonds_changed": {"broken": {"Ti–O": 4}, "made": {"Ti–O": 2}}, "neighbours_Å": "O 1.84, O 1.96, O 2.11, O 2.12, O 2.12, O 2.26, O 2.32", "guest's_Bader_charge_e": 2.86, "cell's_moment_μB": 0, "atoms_within_3.6_Å_of_the_guest_xyz": "O 0.18 1.59 -0.90; O -1.40 0.48 1.29; O 2.02 -0.58 0.11; O -1.80 -0.15 -1.11; O 0.96 1.19 1.48; O -0.79 -2.10 -0.28; O 0.67 -0.52 -2.16; O 0.94 -2.28 1.64; Ti 0.96 1.47 -2.61; Ti -3.10 0.56 0.44; Ti 2.48 -0.91 -1.86; Ti -1.81 -1.94 -1.92; Ti 2.79 0.94 1.45; Ti -0.30 2.25 2.53; O -2.55 2.15 -0.71; O 2.65 1.09 -2.02; Ti -0.83 -3.22 1.27"}, "cell 3": {"from_its_crystal_eV": -8.27, "charge_correction_in_that_eV": 0.62, "film's_bonds_changed": {"broken": {"Ti–O": 51}, "made": {"Ti–O": 51}}, "neighbours_Å": "O 1.80, O 1.87, O 2.04, O 2.08, O 2.14, O 2.25", "guest's_Bader_charge_e": 2.88, "cell's_moment_μB": 0, "atoms_within_3.6_Å_of_the_guest_xyz": "O 0.24 -1.46 -1.01; O 1.44 -0.31 1.16; O -1.03 -1.37 1.09; O -1.28 1.61 0.28; O 1.06 1.67 -0.81; O -0.98 0.64 -1.92; Ti -0.67 2.61 -1.36; O -0.70 0.33 2.97; O 2.83 -1.20 -1.06; O -2.34 -1.61 -1.58; Ti 2.54 -1.97 0.79; O -3.14 0.07 1.52; Ti -0.85 -2.88 -1.80; Ti -0.54 -3.19 1.48; Ti -2.10 -1.05 2.67"}}}}, "charges_with_no_value": {"0": "In r²SCAN an electron lies in the film, away from the guest, in most or all of the cells.", "+1": "In r²SCAN an electron lies in the film, away from the guest, in most or all of the cells.", "+2": "In r²SCAN an electron lies in the film, away from the guest, in most or all of the cells.", "+3": "In r²SCAN an electron lies in the film, away from the guest, in most or all of the cells.", "+4": "In r²SCAN an electron lies in the film, away from the guest, in most or all of the cells."}, "run_times": ["the guest's starting places, by geometry alone, 3 runs: 6 s each on 4 vCPUs (AMD EPYC 9755).", "relaxations with a learned potential, and not DFT, 36 runs (109 atoms): 5 to 23 s each on one shared H100.", "relaxations at each charge, in r²SCAN at the searches' cutoff, in our DFT code, 3 runs (109 atoms): 97 to 123 s each on one H100.", "relaxations at each charge, in r²SCAN at the searches' cutoff, in our DFT code, 7 runs (109 atoms): 1 to 67 s each on 4 vCPUs (AMD EPYC 9755).", "relaxations of the film with the guest taken out, in r²SCAN at the searches' cutoff, in our DFT code, 5 runs (108 atoms): 137 to 579 s each on 4 vCPUs (AMD EPYC 9755).", "single points in r²SCAN, with the search for lower states, in our DFT code, 4 runs (108 atoms): 88 to 203 s each on 8 vCPUs (AMD EPYC 9755).", "single points in r²SCAN, then r²SCAN+rVV10, then PBEsol, with the search for lower states, in our DFT code, 6 runs (108 to 109 atoms): 77 to 184 s each on 8 vCPUs (AMD EPYC, AMD EPYC 9755).", "single points in HSE06, then DD-PBE0, with the search for lower states, in our DFT code, 3 runs (108 atoms): 14 to 15 s each on one H200.", "single points in HSE06, then DD-PBE0, with the search for lower states, in our DFT code, 3 runs (109 atoms): 16 to 32 s each on one H100.", "the free atom in r²SCAN, in our DFT code (1 atoms): 62 s on 8 vCPUs (AMD EPYC).", "the free atom in r²SCAN+rVV10, in our DFT code (1 atoms): 88 s on 8 vCPUs (AMD EPYC).", "the free atom in PBEsol, in our DFT code (1 atoms): 135 s on 8 vCPUs (AMD EPYC).", "the free atom in HSE06, in our DFT code (1 atoms): 79 s on 8 vCPUs (AMD EPYC).", "the free atom in DD-PBE0, in our DFT code (1 atoms): 109 s on 8 vCPUs (AMD EPYC 9755).", "the guest's own crystal, relaxed in r²SCAN, in our DFT code (1 atoms): 11 s on 8 vCPUs (AMD EPYC).", "the guest's own crystal, relaxed in r²SCAN+rVV10, in our DFT code (1 atoms): 13 s on 8 vCPUs (AMD EPYC).", "the guest's own crystal, relaxed in PBEsol, in our DFT code (1 atoms): 10 s on 8 vCPUs (AMD EPYC)."]}